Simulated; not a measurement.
{"formula": "Cs2AgCmBr6", "space_group": "Fm-3m", "property": "band gap", "method": {"name": "HSE06, without phonons or spin–orbit coupling, but for the values that name the coupling", "program": "dft", "known_error": "We have no test on such magnets, and in our tests on four magnetic dioxides of actinides HSE06 missed the measured gap by 0.3 eV on average."}, "notes": ["Whether the gap is direct is judged in the zone of the magnetic cell, which is twice as large as the crystal's primitive cell and folds its bands.", "That is with the moments along c, and is only an estimate, since a magnet's band edges may be other states in the two methods.", "The remaining notes are on the crystal's structure and ground state.", "Nearly all the compounds of Cm from which the hull is built are copies of like elements' compounds, so a missing competing phase is likelier than usual.", "r²SCAN+rVV10 can choose the wrong magnetic order, or give one to a crystal that really has none."], "caution": "The crystal's structure or ground state is in some doubt; see the notes after the results.", "structure": {"cell": {"a": 11.26}, "sites": [["Cs", "8c", 0.25, 0.25, 0.25], ["Ag", "4a", 0, 0, 0], ["Cm", "4b", 0.5, 0.5, 0.5], ["Br", "24e", 0.2491, 0, 0]], "relaxed_in": "r²SCAN+rVV10", "starting_structure": "a guess, made by putting other elements into another crystal's structure, with its cell estimated from like compounds, by learned potentials and a fit to DFT's volumes"}, "values": {"band_gap_eV": 4.15, "gap_type": "indirect", "least_direct_gap_eV": 4.7, "band_gap_with_spin_orbit_eV": 3.92}, "ground_state": {"method": "r²SCAN+rVV10", "program": "dft", "energy_above_hull_meV_per_atom": 3, "band_gap_eV": 2.88, "band_gap_with_spin_orbit_eV": 2.65, "magnetic_order": "antiferromagnetic", "kind_of_order_is_decided_in_this_method": false}, "notes_on_the_results": {"notes": ["The gap with spin–orbit coupling is HSE06's, less the 0.23 eV that the coupling takes from the gap in r²SCAN+rVV10 on this structure.", "The remaining notes are on the crystal's structure and ground state.", "The magnetic order is undecided, since the lowest states are too close to rank with confidence. The spins lie 8.0 Å or more apart and hardly couple, so they would be paramagnetic at all but the lowest temperatures."]}, "run_times": {"this_property": ["HSE06 single point with band energies (20 atoms, 18 k-points, bands at 4 k-points, spin-polarised): 5.2 min on 32 vCPUs (Intel Xeon)."]}}